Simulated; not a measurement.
{"formula": "LaAu6Si2", "space_group": "P4/mmm", "property": "relaxed structure and formation energy", "method": {"name": "r²SCAN", "program": "dft", "known_error": "On alloys and other crystals with few anions or none in our tests, it missed measured formation enthalpies by 0.05 eV per atom and volumes by 1.5% on average. Its competing phases and elements may have used any of our builds. Put on one zero, their energies agreed within 0.13 meV per atom in nine of ten, but about one magnetic run in fifty ended in another state."}, "notes": ["A learned potential took the relaxation's first steps, and DFT finished it. No distortion of lower symmetry was looked for, except any that an order of spins or orbitals brings, so the crystal may be unstable against one.", "The values with spin–orbit coupling rest on a further run, with no atom moved. All the others leave it out.", "The hull is built from a list of measured and predicted phases of these elements, in the same method. Most of those were relaxed by a learned potential and then loosely by DFT, which in a few left the potential's cell as it was.", "In our tests the cohesive energies of 22 transition metals missed by 0.4 eV per atom on average, and a compound carries its elements' errors in proportion.", "The states at the Fermi level are averaged over about 0.1 eV.", "A label such as Au1 counts that element's sites, in the structure's order.", "The formation energy is relative to double hcp La, fcc Au and diamond Si.", "Our list of phases has no other structure of this formula, so none was compared."], "structure": {"cell": {"a": 4.445, "c": 8.55}, "sites": [["La", "1a", 0, 0, 0], ["Au", "1b", 0, 0, 0.5], ["Au", "1d", 0.5, 0.5, 0.5], ["Au", "4i", 0, 0.5, 0.2781], ["Si", "2h", 0.5, 0.5, 0.1413]], "relaxed_in": "r²SCAN", "before_relaxation": {"source": "a calculated one from the Alexandria database", "space_group": "P4/mmm", "cell": {"a": 4.453, "c": 8.701}, "sites": [["La", "1a", 0, 0, 0], ["Au", "1b", 0, 0, 0.5], ["Au", "1d", 0.5, 0.5, 0.5], ["Au", "4i", 0, 0.5, 0.2755], ["Si", "2h", 0.5, 0.5, 0.1378]]}}, "values": {"formation_energy_eV_per_atom": -0.4, "energy_above_hull_meV_per_atom": 13, "cohesive_energy_eV_per_atom": 4.16, "band_gap_eV": 0.0, "states_at_fermi_level_per_eV_per_atom": 0.38, "unenhanced_sommerfeld_coefficient_mJ_per_K2_per_mol_of_atoms": 0.9, "density_g_per_cm3": 13.53, "volume_Å3_per_atom": 18.77, "magnetic_order": "none", "formation_energy_with_spin_orbit_eV_per_atom": -0.408, "band_gap_with_spin_orbit_eV": 0.0, "states_at_fermi_level_with_spin_orbit_per_eV_per_atom": 0.36, "dimensions_of_bonding": 3, "is_polar": false, "nearest_neighbours_Å": {"Si–Si": 2.42, "Au–Si": 2.51, "Au–Au": 2.92, "La–Au": 3.25}, "neighbours": {"La": "8 Au at 3.25 Å and 8 Si at 3.37 Å", "Au1": "12 Au (8 at 2.92 and 4 at 3.14 Å) [cuboctahedron]", "Au2": "12 Au (8 at 2.92 and 4 at 3.14 Å) and 2 Si at 3.07 Å", "Au3": "2 Si at 2.51 Å (124° apart), 8 Au (4 at 2.92 and 4 at 3.14 Å) and 2 La at 3.25 Å", "Si": "1 Si at 2.42 Å, 5 Au (4 at 2.51 and 1 at 3.07 Å) and 4 La at 3.37 Å"}, "lowest_mixture_of_other_formulas": [{"formula": "LaAu4Si2", "space_group": "Cmmm", "share_of_atoms": 0.778, "formation_energy_eV_per_atom": -0.531, "structure_is_by_analogy": true}, {"formula": "Au", "share_of_atoms": 0.222}], "energy_above_that_mixture_meV_per_atom": 13}, "notes_on_the_results": {"notes": ["The relaxed crystal is itself among the listed phases, one from Alexandria.", "No lower state came from starting with parallel spins."]}, "run_times": {"relaxation_and_ground_state": ["The learned potential PET-MAD, first guess at the structure, which DFT may not use (9 atoms): 11 s on 4 vCPUs (AMD EPYC).", "r²SCAN single point, 5 runs (9 atoms): from 8 s (192 k-points, light settings) to 16 s (512 k-points) on 4 vCPUs (AMD EPYC), summing to 58 s.", "r²SCAN relaxation (9 atoms, 216 k-points, 5 steps): 16 s on 4 vCPUs (AMD EPYC).", "r²SCAN single point with band energies (9 atoms, 294 k-points, bands at 144 k-points): 11 s on 16 vCPUs (AMD EPYC).", "r²SCAN single point with density of states (9 atoms, 128 k-points, 1,024-point k-mesh for the density of states): 16 s on 4 vCPUs (AMD EPYC).", "r²SCAN+SOC single point with density of states (9 atoms, 128 k-points, 1,024-point k-mesh for the density of states): 22 s on 16 vCPUs (AMD EPYC).", "Together these used 16 vCPU-minutes."]}}